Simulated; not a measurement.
{"formula": "Ag2Br13", "space_group": "P-1", "property": "magnetic ground state among collinear orders", "method": {"name": "r²SCAN+rVV10", "program": "dft", "known_error": "On oxides and halides that come out as metals without a U in our tests, it told rightly whether a magnet has a net moment or is an antiferromagnet in 25 of 44, and gave moments to 32 of 38 that have no magnetic order. Its competing phases and elements may have used any of our builds. Put on one zero, their energies agreed within 0.13 meV per atom in nine of ten, but about one magnetic run in fifty ended in another state."}, "caution": "Some of these results are doubtful; see the notes after them.", "values": {"magnetic_order": "none", "kind_of_order_is_decided_in_this_method": true, "net_moment_μB_per_formula_unit": 0.0}, "structure": {"cell": {"a": 6.499, "b": 7.97, "c": 9.646, "alpha": 111.1, "beta": 97.36, "gamma": 104.14}, "sites": [["Ag", "2i", 0.1853, 0.8707, 0.1737], ["Br", "1a", 0, 0, 0], ["Br", "2i", 0.0976, 0.1697, 0.4471], ["Br", "2i", 0.2242, 0.4469, 0.3861], ["Br", "2i", 0.2043, 0.3581, 0.9185], ["Br", "2i", 0.3915, 0.7454, 0.3405], ["Br", "2i", 0.3071, 0.6316, 0.8409], ["Br", "2i", 0.4196, 0.915, 0.77]], "relaxed_in": "r²SCAN+rVV10", "starting_structure": "a calculated one from the Alexandria database"}, "ground_state": {"method": "r²SCAN+rVV10", "program": "dft", "energy_above_hull_meV_per_atom": 41}, "notes_on_the_results": {"notes": ["The crystal's relaxation moved far from the starting structure.", "No lower state came from starting with parallel or opposed spins.", "By the formula's charges, there are holes on its Ag or its anions, which r²SCAN+rVV10 may spread too far. So the real crystal may have moments or a gap, as most other salts with such holes do in our calculations."]}}